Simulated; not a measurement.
{"formula": "Dy3BeCrS7", "space_group": "P6_3", "property": "orbital make-up of the electronic states", "method": {"name": "r²SCAN, with Löwdin's projections of the states", "program": "our DFT code", "known_error": "In our tests on 61 crystals, our DFT code and VASP agreed within 0.05 eV on a centre and 1 point on a share nine times in ten, but another choice of orbitals often changes a share by 10 to 60% of itself, and typically moves a centre by 0.1 eV, or by 0.3 for an early metal's d and 0.7 for a metal's p."}, "notes": ["Our DFT code projects the states on free atoms' orbitals, made orthogonal by Löwdin's method, and our own script averages over energy, so counts and shares are approximate.", "A shell's centre is the mean energy of the middle 80% of its filled states, over all its element's atoms, and its marks are the means around their 10% and 90% points. Its count includes its share of the bonds, so a formally empty shell has one too.", "Energies are from the valence-band top, and states are counted down to −17 eV. A shell may have gaps between its marks, so its centre is a mean and needn't be a level. Weight in a distant band can pull a mark far out, and the centre too.", "The shares of the highest filled and the lowest empty state are means over any states that are degenerate with them. Those within 0.3 eV can differ, since a flatter band nearby can outweigh that state.", "The rest of the states lies in shells that aren't named, such as most elements' outer s, or in no orbital, as between the atoms. Most metals' empty p shells aren't projected on, so their neighbours' counts and shares take in part of that weight.", "The d shell of Dy is wide enough to take in part of the neighbours' states, so its weight in the filled states can be too high.", "The remaining notes are on the crystal's structure and ground state.", "Dy is calculated as trivalent, with its 4f electrons held in the core, so their moment and levels are left out. Its PAW file is pslibrary's, regenerated with an added f projector that was set by agreement with VASP.", "r²SCAN can choose the wrong magnetic order, or give one to a crystal that really has none."], "caution": "The crystal's structure or ground state is in some doubt; see the notes after the results.", "structure": {"cell": {"a": 9.552, "c": 6.016}, "sites": [["Dy", "6c", 0.1552, 0.3949, 0], ["Be", "2b", "1/3", "2/3", 0.4127], ["Cr", "2a", 0, 0, 0.3301], ["S", "2b", "1/3", "2/3", 0.7629], ["S", "6c", 0.096, 0.2275, 0.5863], ["S", "6c", 0.1005, 0.5785, 0.2788]], "relaxed_in": "r²SCAN", "starting_structure": "a calculated one from the Materials Project"}, "values": {"filled_shells": {"Dy 5d": {"electrons_per_atom": 1.8, "centre_eV": null, "lower_mark_eV": null, "upper_mark_eV": -1.0}, "Cr 3d": {"electrons_per_atom": 4.8, "centre_eV": -2.44, "lower_mark_eV": -5.7, "upper_mark_eV": -0.9}, "S 3p": {"electrons_per_atom": 4.7, "centre_eV": -2.42, "lower_mark_eV": -4.5, "upper_mark_eV": -0.7}}, "shares_within_0.3_eV_of_the_valence_band_top_percent": {"S 3p": 89, "Dy 5d": 5, "Cr 3d": 3, "the rest": 4}, "shares_within_0.3_eV_of_the_conduction_band_bottom_percent": {"Cr 3d": 56, "S 3p": 25, "Dy 5d": 12, "the rest": 6}, "shares_of_the_highest_filled_state_percent": {"S 3p": 91, "Dy 5d": 6, "the rest": 3}, "shares_of_the_lowest_empty_state_percent": {"Cr 3d": 60, "S 3p": 22, "Dy 5d": 13, "the rest": 6}}, "ground_state": {"method": "r²SCAN", "program": "our DFT code", "energy_above_hull_meV_per_atom": 43, "magnetic_order_without_4f_moments": "antiferromagnetic"}, "notes_on_the_results": {"notes": ["Part of Dy 5d lies far down, among the s bands, which pull its lower mark down to −12.0 eV, and can pull its centre too, which comes out at −3.65 eV, so neither is given as a value.", "The remaining notes are on the crystal's structure and ground state.", "Without a U, the gap in r²SCAN of a compound with moments on an open d shell can be several times too narrow."]}, "run_times": {"this_property": ["Our DFT code, r²SCAN single point with density of states (24 atoms, 36 k-points, 441-point k-mesh for the density of states, spin-polarised): 2.1 min on 16 vCPUs (AMD EPYC)."]}}